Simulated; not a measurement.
{"film": "amorphous Si₄O₅N₂", "gas": "HBr", "bond": "Si–O", "reaction": "Si–O + HBr → Si–Br + H–O", "method": "Plane-wave PAW DFT in VASP 6.6.1, at Γ, in fixed periodic cells with one molecule and no spin. The learned potential PET-MAD, with D3(BJ), proposed paths from each bond's roomiest sides, chose the bonds that DFT repeats, and chose the optimiser's steps. r²SCAN+rVV10 converged every minimum and saddle on its own forces at 400 eV, and relaxed down both sides of each saddle. Vibrations, and the energies that an outcome or a doubt quotes, are also at those settings. The other energies are single points at those structures, at 600 eV and with harder PAW datasets for most non-metals, in r²SCAN+rVV10, r²SCAN, rev-vdW-DF2 and PBE0-D3(BJ), of which the last three may prefer other structures. The top and the products were also tried as a triplet and with opposed spins, in r²SCAN+rVV10.", "cells": "The film is modelled by 6 periodic cells, with no surface, which were chosen from 32 for a low energy, a wide gap and few dangling bonds. First learned NEP potentials quenched them from the melt at a median of about 4 K/ps and a chosen density, with springs against gas molecules, and the learned PET-MAD-S 1.6 annealed those. r²SCAN, in an earlier build of our DFT code, then aged each by keeping whichever of over 100 local disturbances lowered it, and r²SCAN+rVV10 relaxed it to zero stress. This record uses 3 of them, with their atoms relaxed again in VASP.", "atoms_in_a_cell": {"N": 20, "O": 50, "Si": 40}, "check_against_measurements": "These reactions missed our check against the literature, which is thin, and covers only H₂O and H₂ at Si–O, Ge–O, Si–Si and Si–N. With zero-point energies, r²SCAN+rVV10's lowest energies of reaction were 0.5 to 1.6 eV under four measured enthalpies, in silica, a sodium silicate and amorphous silicon, with one sign right. That mean error of 1.1 eV, or 530% of their size, misses both our first mark of 35% and the looser 0.3 eV that replaced it. Looking afterwards, we found each measured value between our lowest and typical ones, so these quickly made cells' most strained bonds are probably weaker than those that such measurements see. Only two of three measured orders were right, as H₂ came out harder to free from silicon than from its nitride. Two barriers met their mark of 25% on average, which says little: H₂'s release from silicon was 36% too high, and SiO₂'s typical barrier for H₂O matched a value that a model only extrapolates from the growth of cracks.", "known_errors": "In 14 such reactions of small molecules, all four functionals put the top too low against CCSD(T), by 0.16 to 0.23 eV on average (12 to 18%). So their agreement doesn't bound the error, and a rate may be 10³ to 10⁴ times too high at 25 °C, though tunnelling would raise the true one. Their energies of reaction were 0.03 to 0.05 eV off (4 to 8%). At 26 bonds in films, none of them a sulphide or selenide, our second DFT code agreed in r²SCAN+rVV10 to about 0.01 eV (1 to 2%). So did a 2×2×2 mesh, but for In₂O₃ and silicon's Si–Si, where it was 0.05 to 0.08 eV higher (3 to 13%). The search can miss the molecule's lowest pose near a bond, which leaves a barrier too low. The rest is by the learned potential. In a cell twice as wide, tops moved by 0.05 eV on average (3%) and products by 0.08 eV (13%), mostly down. The choice of random bonds leaves a typical value unsure by about 0.2 eV (11% of a top, and 27% of an energy of reaction), and a lowest value depends on these cells' few most strained bonds. In eight cases of silicon's compounds with no metal, a search with twice the effort moved no lowest or median top or energy of reaction by over 0.07 eV (7% of their mean size).", "definitions": "The molecule H–Y splits across one of the film's bonds M–X, to give M–Y and X–H. Here M is Si, X is O, and Y is the molecule's Br. Energies over the free gas include the strain of making room in a cell of fixed volume, which a surface would spare, and which can outweigh the bonds' own energies in a dense film or for a large molecule. The molecule reacts alone, inside the film. A second molecule, a surface, a charge or a radical can lower the barrier greatly. Other reactions, as where H goes to an atom that isn't bonded to M, weren't searched, and may be easier or end lower. These products too may lie lower once they have moved further apart. The top is the path's highest saddle, and the barrier counts from the lowest minimum found before it, which is usually the intact molecule near the bond or bound to M. Its way through the film to that minimum isn't included, and may be the slower step. The potential also proposed other forms of the molecule and of the products near the path's two ends, and the ways between those and the path weren't followed. The energy of reaction is that of the products' lowest form found. Where the film relaxed lower once the gas was taken away, energies count from that. Rates are for one bond, by harmonic transition-state theory, with no tunnelling or back reaction. Only the molecule, M, X and X's own H vibrate, none more softly than 60 cm⁻¹. A prefactor goes with the barrier as given, and so holds the zero-point term. The rate at 1 bar is the rate once there times the chance that a molecule is there, in equilibrium with an ideal gas, and free energies have each gas at 1 bar. The film needn't last at these temperatures.", "search": "The cells have 301 such bonds. The potential searched 24 at random, and 24 more whose tops or products were their cell's lowest in a quicker look at the rest. At the random ones it found a saddle at 16, products that didn't last at 7 and no path at 1. Those counts aren't DFT's. At each bond with a barrier the potential then tried eight more poses of the intact molecule, and any in which the film had moved far or settled was passed over. DFT relaxed the lowest if it looked likely to add at least 0.08 eV and a tenth to the barrier, beyond any lasting change of the film at the path's start. ", "summary_eV": {"the lowest top over the free gas": {"r²SCAN+rVV10": -0.08, "r²SCAN": 0.28, "rev-vdW-DF2": 0.0, "PBE0-D3(BJ)": -0.09}, "the barrier at the bond with the lowest top": {"r²SCAN+rVV10": 0.35, "r²SCAN": 0.36, "rev-vdW-DF2": 0.38, "PBE0-D3(BJ)": 0.36}, "the lowest energy of reaction": {"r²SCAN+rVV10": -0.47, "r²SCAN": -0.1, "rev-vdW-DF2": -0.43, "PBE0-D3(BJ)": -0.49}, "a typical top over the free gas": {"r²SCAN+rVV10": 2.21, "r²SCAN": 2.61, "rev-vdW-DF2": 2.19, "PBE0-D3(BJ)": 2.14, "note": "It's over 3 bonds. M and X stay bonded at 2 of them."}, "a typical barrier": {"r²SCAN+rVV10": 0.87, "r²SCAN": 0.88, "rev-vdW-DF2": 0.81, "PBE0-D3(BJ)": 0.88, "note": "It's over 3 bonds. M and X stay bonded at 2 of them."}, "a typical energy of reaction": {"r²SCAN+rVV10": 1.68, "r²SCAN": 2.08, "rev-vdW-DF2": 1.64, "PBE0-D3(BJ)": 1.58, "note": "It's over 3 bonds. M and X stay bonded at 2 of them."}}, "methods_agree_on": {"the sign of the lowest energy of reaction": true, "the sign of a typical energy of reaction": true, "the order of the bonds' tops": true, "the order of their energies of reaction": true}, "bonds": [{"cell": 1, "atoms_M_and_X": [78, 53], "chosen_for": "a low top", "outcome": "The path has one saddle. M and X stay bonded in the products.", "over_the_free_gas_and_the_bare_film_eV": {"before the top": {"r²SCAN+rVV10": -0.4, "r²SCAN": -0.07, "rev-vdW-DF2": -0.34, "PBE0-D3(BJ)": -0.44}, "top": {"r²SCAN+rVV10": 0.52, "r²SCAN": 0.87, "rev-vdW-DF2": 0.53, "PBE0-D3(BJ)": 0.46}, "products": {"r²SCAN+rVV10": 0.16, "r²SCAN": 0.52, "rev-vdW-DF2": 0.12, "PBE0-D3(BJ)": 0.07}}, "barrier_eV": {"r²SCAN+rVV10": 0.92, "r²SCAN": 0.94, "rev-vdW-DF2": 0.87, "PBE0-D3(BJ)": 0.9}, "r²SCAN+rVV10": {"zero-point_energies_to_add_eV": {"before the top": 0.04, "top": 0.09, "products": 0.13}, "top's_imaginary_wavenumber_with_the_rest_of_the_film_held_per_cm": 32, "bare_film": {"M's_neighbours_Å": "O 1.61, O 1.62, N 1.73, N 1.75", "X's_neighbours_Å": "Si 1.62, Si 1.62", "angles_at_X_from_M_degrees": [132], "distances_Å": {"M–X": 1.62}, "Bader_charges": {"M": 3.18, "X": -1.63}, "gap_at_Γ_eV": {"r²SCAN+rVV10": 4.91, "PBE0-D3(BJ)": 6.73}}, "before the top": {"distances_Å": {"M–X": 1.63, "M–Y": 3.54, "Y–H": 1.44, "X–H": 3.05}, "Bader_charges": {"M": 3.18, "X": -1.63, "Y": -0.2, "H": 0.22}, "Y's_neighbours_Å": "H 1.44", "gap_at_Γ_eV": {"r²SCAN+rVV10": 4.87, "PBE0-D3(BJ)": 6.7}}, "top": {"distances_Å": {"M–X": 1.78, "M–Y": 2.64, "Y–H": 2.04, "X–H": 1.03}, "Bader_charges": {"M": 3.1, "X": -1.56, "Y": -0.65, "H": 0.64}, "gap_at_Γ_eV": {"r²SCAN+rVV10": 4.35, "PBE0-D3(BJ)": 6.0}}, "products": {"distances_Å": {"M–X": 1.86, "M–Y": 2.35, "Y–H": 3.0, "X–H": 1.02}, "Bader_charges": {"M": 3.07, "X": -1.58, "Y": -0.68, "H": 0.7}, "Y's_neighbours_Å": "Si 2.35", "gap_at_Γ_eV": {"r²SCAN+rVV10": 4.24, "PBE0-D3(BJ)": 5.95}}, "atoms_about_M_at_the_top_Å": "Si(M) 0.00 0.00 0.00; O 1.07 -1.19 0.04; N -0.77 0.21 -1.52; O(X) 0.48 0.88 1.47; N -1.63 -0.40 0.69; H(H) 1.33 1.33 1.11; Si -2.32 0.18 -0.77; Br(Y) 1.89 1.64 -0.82; Si 1.34 -2.55 0.82; Si -0.47 1.83 2.50; O -0.59 3.14 1.60; N -1.90 1.10 3.07; O 2.93 0.16 2.45; N 0.21 1.90 4.06; O 3.83 2.49 1.66", "rates": {"25 °C": {"log10_prefactor_per_s": 11.3, "log10_rate_once_there_per_s": -4.2, "log10_rate_at_1_bar_per_s": -5.3, "its_range_over_the_methods": [-11.2, -4.5], "free_energy_of_reaction_eV": 0.74}, "400 °C": {"log10_prefactor_per_s": 11.7, "log10_rate_once_there_per_s": 4.8, "log10_rate_at_1_bar_per_s": 0.5, "its_range_over_the_methods": [-2.2, 0.9], "free_energy_of_reaction_eV": 1.34}, "900 °C": {"log10_prefactor_per_s": 11.7, "log10_rate_once_there_per_s": 7.8, "log10_rate_at_1_bar_per_s": 2.5, "its_range_over_the_methods": [1.0, 2.8], "free_energy_of_reaction_eV": 2.1}}}}, {"cell": 1, "atoms_M_and_X": [108, 46], "chosen_for": "being typical", "outcome": "The path has one saddle. The barrier counts from another minimum of the molecule's, which lies 0.24 eV under the path's start. M and X stay bonded in the products.", "over_the_free_gas_and_the_bare_film_eV": {"before the top": {"r²SCAN+rVV10": 1.33, "r²SCAN": 1.72, "rev-vdW-DF2": 1.33, "PBE0-D3(BJ)": 1.23}, "top": {"r²SCAN+rVV10": 2.16, "r²SCAN": 2.56, "rev-vdW-DF2": 2.12, "PBE0-D3(BJ)": 2.07}, "products": {"r²SCAN+rVV10": 1.91, "r²SCAN": 2.31, "rev-vdW-DF2": 1.85, "PBE0-D3(BJ)": 1.83}}, "barrier_eV": {"r²SCAN+rVV10": 0.83, "r²SCAN": 0.84, "rev-vdW-DF2": 0.8, "PBE0-D3(BJ)": 0.84}, "r²SCAN+rVV10": {"zero-point_energies_to_add_eV": {"before the top": 0.07, "top": 0.14, "products": 0.15}, "top's_imaginary_wavenumber_with_the_rest_of_the_film_held_per_cm": 372, "bare_film": {"M's_neighbours_Å": "O 1.61, O 1.62, O 1.63, N 1.69", "X's_neighbours_Å": "Si 1.60, Si 1.61", "angles_at_X_from_M_degrees": [149], "distances_Å": {"M–X": 1.61}, "Bader_charges": {"M": 3.23, "X": -1.64}, "gap_at_Γ_eV": {"r²SCAN+rVV10": 4.91, "PBE0-D3(BJ)": 6.73}}, "before the top": {"distances_Å": {"M–X": 1.61, "M–Y": 3.07, "Y–H": 1.45, "X–H": 2.75}, "Bader_charges": {"M": 3.23, "X": -1.65, "Y": -0.23, "H": 0.24}, "Y's_neighbours_Å": "H 1.45", "gap_at_Γ_eV": {"r²SCAN+rVV10": 4.71, "PBE0-D3(BJ)": 6.46}}, "top": {"distances_Å": {"M–X": 1.81, "M–Y": 2.76, "Y–H": 3.1, "X–H": 0.98}, "Bader_charges": {"M": 3.16, "X": -1.54, "Y": -0.7, "H": 0.7}, "gap_at_Γ_eV": {"r²SCAN+rVV10": 4.05, "PBE0-D3(BJ)": 5.69}}, "products": {"distances_Å": {"M–X": 1.8, "M–Y": 2.54, "Y–H": 3.7, "X–H": 1.01}, "Bader_charges": {"M": 3.14, "X": -1.54, "Y": -0.7, "H": 0.68}, "Y's_neighbours_Å": "Si 2.54", "gap_at_Γ_eV": {"r²SCAN+rVV10": 4.3, "PBE0-D3(BJ)": 5.97}}, "atoms_about_M_at_the_top_Å": "Si(M) 0.00 0.00 0.00; O 0.99 0.83 0.98; O -1.30 0.03 0.99; N 0.15 -1.62 -0.45; O(X) -0.54 1.40 -1.00; H(H) -0.22 2.19 -0.53; Br(Y) 1.98 0.47 -1.87; Si -1.56 1.18 2.09; Si 1.70 -2.39 -0.10; O 2.75 -1.29 0.38; Si -1.17 1.85 -2.53; O -1.85 2.55 1.29; O -2.40 0.81 -2.62; O 2.25 3.00 0.16; O -0.07 1.90 -3.68; O -1.74 3.30 -2.13; N 4.72 1.38 -2.54", "rates": {"25 °C": {"log10_prefactor_per_s": 11.5, "log10_rate_once_there_per_s": -2.5, "log10_rate_at_1_bar_per_s": -33.9, "its_range_over_the_methods": [-40.7, -32.5], "free_energy_of_reaction_eV": 2.54}, "400 °C": {"log10_prefactor_per_s": 12.3, "log10_rate_once_there_per_s": 6.1, "log10_rate_at_1_bar_per_s": -12.3, "its_range_over_the_methods": [-15.3, -11.6], "free_energy_of_reaction_eV": 3.15}, "900 °C": {"log10_prefactor_per_s": 12.6, "log10_rate_once_there_per_s": 9.0, "log10_rate_at_1_bar_per_s": -4.8, "its_range_over_the_methods": [-6.5, -4.4], "free_energy_of_reaction_eV": 3.95}}}}, {"cell": 3, "atoms_M_and_X": [84, 48], "chosen_for": "being typical", "outcome": "The path has one saddle. With the rest of the film held, the reacting atoms have no unstable vibration at the top, so their softest stands in for it, and any rate is rougher.", "over_the_free_gas_and_the_bare_film_eV": {"before the top": {"r²SCAN+rVV10": 1.33, "r²SCAN": 1.71, "rev-vdW-DF2": 1.43, "PBE0-D3(BJ)": 1.27}, "top": {"r²SCAN+rVV10": 2.36, "r²SCAN": 2.74, "rev-vdW-DF2": 2.39, "PBE0-D3(BJ)": 2.24}, "products": {"r²SCAN+rVV10": 1.9, "r²SCAN": 2.27, "rev-vdW-DF2": 1.89, "PBE0-D3(BJ)": 1.74}}, "barrier_eV": {"r²SCAN+rVV10": 1.03, "r²SCAN": 1.03, "rev-vdW-DF2": 0.96, "PBE0-D3(BJ)": 0.97}, "r²SCAN+rVV10": {"zero-point_energies_to_add_eV": {"before the top": 0.07, "top": 0.08, "products": 0.15}, "bare_film": {"M's_neighbours_Å": "O 1.58, O 1.63, O 1.64, N 1.74", "X's_neighbours_Å": "Si 1.63, Si 1.64", "angles_at_X_from_M_degrees": [117], "distances_Å": {"M–X": 1.64}, "Bader_charges": {"M": 3.22, "X": -1.64}, "gap_at_Γ_eV": {"r²SCAN+rVV10": 3.99, "PBE0-D3(BJ)": 5.8}}, "before the top": {"distances_Å": {"M–X": 1.64, "M–Y": 5.0, "Y–H": 1.43, "X–H": 2.52}, "Bader_charges": {"M": 3.23, "X": -1.64, "Y": -0.13, "H": 0.16}, "Y's_neighbours_Å": "H 1.43", "gap_at_Γ_eV": {"r²SCAN+rVV10": 3.97, "PBE0-D3(BJ)": 5.78}}, "top": {"distances_Å": {"M–X": 1.81, "M–Y": 2.84, "Y–H": 1.78, "X–H": 1.07}, "Bader_charges": {"M": 3.18, "X": -1.57, "Y": -0.58, "H": 0.59}, "gap_at_Γ_eV": {"r²SCAN+rVV10": 3.94, "PBE0-D3(BJ)": 5.74}}, "products": {"distances_Å": {"M–X": 2.96, "M–Y": 2.22, "Y–H": 2.18, "X–H": 0.97}, "Bader_charges": {"M": 3.1, "X": -1.5, "Y": -0.67, "H": 0.66}, "Y's_neighbours_Å": "Si 2.22", "gap_at_Γ_eV": {"r²SCAN+rVV10": 4.06, "PBE0-D3(BJ)": 5.86}}, "atoms_about_M_at_the_top_Å": "Si(M) 0.00 0.00 0.00; O 0.57 0.56 -1.37; O 1.19 -0.30 1.04; N -1.11 1.27 0.42; O(X) -1.23 -1.20 0.57; H(H) -1.12 -2.00 -0.12; Br(Y) -0.23 -2.31 -1.64; Si -2.31 1.51 -0.82; Si -1.27 1.54 2.10; O -2.30 0.25 -1.86; Si -1.49 -1.40 2.20; N -1.09 0.06 2.94; O -0.53 -2.59 2.65; O 0.87 -0.64 -3.83; O -3.01 -1.84 2.42; O -0.04 -4.33 0.34; O -3.09 -2.26 -2.10; O -1.65 -1.31 -4.05; O 2.02 -4.06 -1.48; Si -0.13 -1.69 -4.49; O 0.53 -3.15 -4.25", "rates": {"25 °C": {"log10_prefactor_per_s": 12.0, "log10_rate_once_there_per_s": -5.4, "log10_rate_at_1_bar_per_s": -36.6, "its_range_over_the_methods": [-43.1, -34.6], "free_energy_of_reaction_eV": 2.51}, "400 °C": {"log10_prefactor_per_s": 11.9, "log10_rate_once_there_per_s": 4.2, "log10_rate_at_1_bar_per_s": -13.9, "its_range_over_the_methods": [-16.7, -13.0], "free_energy_of_reaction_eV": 3.1}, "900 °C": {"log10_prefactor_per_s": 11.9, "log10_rate_once_there_per_s": 7.5, "log10_rate_at_1_bar_per_s": -6.0, "its_range_over_the_methods": [-7.6, -5.5], "free_energy_of_reaction_eV": 3.86}}}}, {"cell": 3, "atoms_M_and_X": [89, 47], "chosen_for": "a low top and low products", "outcome": "The path has one saddle. With the rest of the film held, the reacting atoms have no unstable vibration at the top, so their softest stands in for it, and any rate is rougher.", "over_the_free_gas_and_the_bare_film_eV": {"before the top": {"r²SCAN+rVV10": -0.43, "r²SCAN": -0.08, "rev-vdW-DF2": -0.39, "PBE0-D3(BJ)": -0.46}, "top": {"r²SCAN+rVV10": -0.08, "r²SCAN": 0.28, "rev-vdW-DF2": 0.0, "PBE0-D3(BJ)": -0.09}, "products": {"r²SCAN+rVV10": -0.47, "r²SCAN": -0.1, "rev-vdW-DF2": -0.43, "PBE0-D3(BJ)": -0.49}}, "barrier_eV": {"r²SCAN+rVV10": 0.35, "r²SCAN": 0.36, "rev-vdW-DF2": 0.38, "PBE0-D3(BJ)": 0.36}, "r²SCAN+rVV10": {"zero-point_energies_to_add_eV": {"before the top": 0.05, "top": 0.11, "products": 0.15}, "bare_film": {"M's_neighbours_Å": "O 1.60, O 1.64, O 1.64, N 1.71", "X's_neighbours_Å": "Si 1.64, Si 1.69", "angles_at_X_from_M_degrees": [94], "distances_Å": {"M–X": 1.64}, "Bader_charges": {"M": 3.21, "X": -1.61}, "gap_at_Γ_eV": {"r²SCAN+rVV10": 3.99, "PBE0-D3(BJ)": 5.8}}, "before the top": {"distances_Å": {"M–X": 1.64, "M–Y": 3.99, "Y–H": 1.44, "X–H": 3.92}, "Bader_charges": {"M": 3.21, "X": -1.61, "Y": -0.23, "H": 0.22}, "Y's_neighbours_Å": "H 1.44", "gap_at_Γ_eV": {"r²SCAN+rVV10": 4.0, "PBE0-D3(BJ)": 5.81}}, "top": {"distances_Å": {"M–X": 1.74, "M–Y": 2.96, "Y–H": 2.08, "X–H": 1.02}, "Bader_charges": {"M": 3.18, "X": -1.56, "Y": -0.69, "H": 0.66}, "gap_at_Γ_eV": {"r²SCAN+rVV10": 3.63, "PBE0-D3(BJ)": 5.27}}, "products": {"distances_Å": {"M–X": 2.53, "M–Y": 2.27, "Y–H": 2.89, "X–H": 0.97}, "Bader_charges": {"M": 3.07, "X": -1.5, "Y": -0.67, "H": 0.68}, "Y's_neighbours_Å": "Si 2.27", "gap_at_Γ_eV": {"r²SCAN+rVV10": 3.97, "PBE0-D3(BJ)": 5.78}}, "atoms_about_M_at_the_top_Å": "Si(M) 0.00 0.00 0.00; O -1.59 -0.11 0.14; O 0.73 -1.05 1.01; N 0.87 1.46 0.32; O(X) 0.31 0.43 -1.66; H(H) 0.37 -0.41 -2.23; Si 1.55 1.65 -1.28; Si 2.33 -1.14 1.19; Si -2.56 -1.39 0.30; Br(Y) 0.07 -2.40 -1.73; N 2.82 0.75 -2.18; O -0.99 0.77 -4.20", "rates": {"25 °C": {"log10_prefactor_per_s": 11.1, "log10_rate_once_there_per_s": 5.2, "log10_rate_at_1_bar_per_s": 4.5, "its_range_over_the_methods": [-1.6, 4.6], "free_energy_of_reaction_eV": 0.13}, "400 °C": {"log10_prefactor_per_s": 11.6, "log10_rate_once_there_per_s": 9.0, "log10_rate_at_1_bar_per_s": 4.8, "its_range_over_the_methods": [2.1, 4.9], "free_energy_of_reaction_eV": 0.7}, "900 °C": {"log10_prefactor_per_s": 11.7, "log10_rate_once_there_per_s": 10.2, "log10_rate_at_1_bar_per_s": 5.0, "its_range_over_the_methods": [3.4, 5.0], "free_energy_of_reaction_eV": 1.44}}}}, {"cell": 3, "atoms_M_and_X": [108, 68], "chosen_for": "being typical", "outcome": "The path has one saddle. M and X stay bonded in the products.", "over_the_free_gas_and_the_bare_film_eV": {"before the top": {"r²SCAN+rVV10": 1.36, "r²SCAN": 1.76, "rev-vdW-DF2": 1.39, "PBE0-D3(BJ)": 1.3}, "top": {"r²SCAN+rVV10": 2.12, "r²SCAN": 2.53, "rev-vdW-DF2": 2.06, "PBE0-D3(BJ)": 2.11}, "products": {"r²SCAN+rVV10": 1.24, "r²SCAN": 1.66, "rev-vdW-DF2": 1.18, "PBE0-D3(BJ)": 1.17}}, "barrier_eV": {"r²SCAN+rVV10": 0.76, "r²SCAN": 0.77, "rev-vdW-DF2": 0.68, "PBE0-D3(BJ)": 0.82}, "r²SCAN+rVV10": {"zero-point_energies_to_add_eV": {"before the top": 0.07, "top": 0.02, "products": 0.15}, "top's_imaginary_wavenumber_with_the_rest_of_the_film_held_per_cm": 824, "bare_film": {"M's_neighbours_Å": "O 1.61, O 1.61, O 1.66, N 1.72", "X's_neighbours_Å": "Si 1.65, Si 1.66", "angles_at_X_from_M_degrees": [93], "distances_Å": {"M–X": 1.66}, "Bader_charges": {"M": 3.22, "X": -1.62}, "gap_at_Γ_eV": {"r²SCAN+rVV10": 3.99, "PBE0-D3(BJ)": 5.8}}, "before the top": {"distances_Å": {"M–X": 1.66, "M–Y": 3.23, "Y–H": 1.44, "X–H": 2.91}, "Bader_charges": {"M": 3.21, "X": -1.62, "Y": -0.21, "H": 0.22}, "Y's_neighbours_Å": "H 1.44", "gap_at_Γ_eV": {"r²SCAN+rVV10": 4.02, "PBE0-D3(BJ)": 5.83}}, "top": {"distances_Å": {"M–X": 1.76, "M–Y": 2.93, "Y–H": 1.8, "X–H": 1.22}, "Bader_charges": {"M": 3.18, "X": -1.51, "Y": -0.56, "H": 0.48}, "gap_at_Γ_eV": {"r²SCAN+rVV10": 4.04, "PBE0-D3(BJ)": 5.85}}, "products": {"distances_Å": {"M–X": 1.83, "M–Y": 2.31, "Y–H": 3.53, "X–H": 0.97}, "Bader_charges": {"M": 3.12, "X": -1.51, "Y": -0.69, "H": 0.69}, "Y's_neighbours_Å": "Si 2.31", "gap_at_Γ_eV": {"r²SCAN+rVV10": 4.01, "PBE0-D3(BJ)": 5.82}}, "atoms_about_M_at_the_top_Å": "Si(M) 0.00 0.00 0.00; O 0.76 1.21 0.73; O 0.83 -1.22 0.67; N -1.53 -0.67 -0.48; O(X) 0.09 0.65 -1.63; H(H) -0.48 1.66 -1.23; Si -1.31 -0.17 -2.17; Br(Y) -1.65 2.41 -0.09; O -2.27 1.01 -2.75; N -1.09 -1.36 -3.32; O 1.01 3.77 -0.24; O -4.17 2.69 1.51; O -1.39 5.00 -1.47; O -3.87 3.99 -1.20", "rates": {"25 °C": {"log10_prefactor_per_s": 13.6, "log10_rate_once_there_per_s": 0.8, "log10_rate_at_1_bar_per_s": -31.2, "its_range_over_the_methods": [-38.2, -30.3], "free_energy_of_reaction_eV": 1.84}, "400 °C": {"log10_prefactor_per_s": 13.2, "log10_rate_once_there_per_s": 7.6, "log10_rate_at_1_bar_per_s": -11.1, "its_range_over_the_methods": [-14.2, -10.7], "free_energy_of_reaction_eV": 2.42}, "900 °C": {"log10_prefactor_per_s": 13.1, "log10_rate_once_there_per_s": 9.9, "log10_rate_at_1_bar_per_s": -4.1, "its_range_over_the_methods": [-5.9, -3.9], "free_energy_of_reaction_eV": 3.16}}}}], "run_times": ["r²SCAN+rVV10 relaxation of the film alone, in VASP, 3 runs (110 atoms): 214 to 222 s each on 16 vCPUs (AMD EPYC).", "a search for the reaction's paths with the learned potential PET-MAD and D3(BJ), 3 runs (112 atoms): 4,301 to 6,256 s each on 8 vCPUs (AMD EPYC, Intel Xeon).", "r²SCAN+rVV10 search for the saddle and its two sides, in VASP, with the learned potential PET-MAD choosing the steps, 5 runs (112 atoms): 1,676 to 4,195 s each on 16 vCPUs (AMD EPYC).", "r²SCAN+rVV10 relaxation of the products, in VASP, with the learned potential PET-MAD choosing the steps, 5 runs (112 atoms): 218 to 568 s each on 16 vCPUs (AMD EPYC, Intel Xeon).", "r²SCAN+rVV10 relaxation of the film once the gas is taken out, in VASP, with the learned potential PET-MAD choosing the steps, 5 runs (110 atoms): 229 to 431 s each on 16 vCPUs (AMD EPYC, Intel Xeon).", "a search for the molecule's other poses with the learned potential PET-MAD and D3(BJ), 5 runs (112 atoms): 57 to 89 s each on 4 vCPUs (AMD EPYC).", "single points in r²SCAN+rVV10, then rev-vdW-DF2, then r²SCAN, then PBE0-D3(BJ), in VASP, 18 runs (2 to 112 atoms): 338 to 1,674 s each on 16 vCPUs (AMD EPYC, Intel Xeon).", "r²SCAN+rVV10 vibrations of the reacting atoms, by finite differences, in VASP, 20 runs (110 to 112 atoms): 513 to 1,829 s each on 16 vCPUs (AMD EPYC, Intel Xeon).", "r²SCAN+rVV10 single points with no spin, opposed spins and as a triplet, in VASP, 10 runs (112 atoms): 564 to 2,202 s each on 16 vCPUs (AMD EPYC, Intel Xeon).", "r²SCAN+rVV10 relaxation of the intact molecule, in VASP, with the learned potential PET-MAD choosing the steps (112 atoms): 149 s on 16 vCPUs (AMD EPYC).", "r²SCAN+rVV10 relaxation and vibrations of the free gas, in VASP (2 atoms): 370 s on 16 vCPUs (AMD EPYC)."]}